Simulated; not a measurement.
{"formula": "CsBa2PuO6", "space_group": "P2_1/c", "property": "magnetic ordering temperature, exchange couplings and magnons", "method": {"name": "r²SCAN+U (U = 1 eV on Pu) fit to collinear orders' energies, with a classical Monte Carlo", "program": "The DFT code and UppASD 6.0.2", "known_error": "Our tests had too few crystals with such spins to give its error."}, "notes": ["These values belong to the calculated collinear order, which may well not be the real one, and another order would have others.", "The couplings are from the energies of collinear orders, with the relaxed crystal held. 17 runs were made, in cells of up to 40 atoms. The k-meshes have 12 to 24 points.", "The Curie–Weiss temperature is much rougher than an ordering temperature, and can have the wrong sign where couplings compete.", "With the same couplings, quantum spins S would have mean-field and Curie–Weiss temperatures (S + 1)/S times as large as these classical ones.", "With a U the couplings and magnons may still be too strong. Classical spins order too low, which can hide that in the temperature.", "The remaining notes are on the crystal's structure and ground state.", "With spin–orbit coupling a gap in r²SCAN+U is usually too narrow, so it needn't be nearer the real one than the gap without.", "r²SCAN+U can choose the wrong magnetic order, or give one to a crystal that really has none."], "caution": "Some of these results are doubtful; see the notes after them.", "values": {"curie_temperature_K": null}, "structure": {"cell": {"a": 6.284, "b": 6.838, "c": 11.001, "beta": 123.88}, "sites": [["Cs", "2a", 0, 0, 0], ["Ba", "4e", 0.2221, 0.0247, 0.7302], ["Pu", "2d", 0.5, 0, 0.5], ["O", "4e", 0.2134, 0.1476, 0.4842], ["O", "4e", 0.2375, 0.7075, 0.8737], ["O", "4e", 0.4451, 0.1298, 0.3202]], "relaxed_in": "r²SCAN+U (U = 1 eV on Pu)", "starting_structure": "a calculated one from the Alexandria database"}, "ground_state": {"method": "r²SCAN+U", "program": "dft", "energy_above_hull_meV_per_atom": 0, "magnetic_order": "ferromagnetic", "kind_of_order_is_decided_in_this_method": false}, "notes_on_the_results": {"notes": ["Because of the f moments of Pu, none of the figures below is given as a value.", "They are fitted to E = −Σ J e·e over pairs of unit vectors, so a positive J favours parallel spins. There are 6 couplings, out to 9.3 Å, which take in those of longer bonds. Of the couplings, 1 is too small to tell from none, and taken as none. The fit has no separate term for one bond within that reach, at 9.29 Å, so its coupling is either missing or taken in by others. The fit misses the energies by 0.00 meV per spin, where those energies span 0.50 meV per spin. The spins are Pu 1.0 μB, as their shares of the net moment when all are parallel. Spin–orbit coupling is left out, and the functional describes the f moments of Pu badly, so what follows may be far from the truth. One of the orders lies 0.24 meV per spin below the calculated order.", "The chief couplings in meV, each with the first atom's number of such neighbours: Pu–Pu +0.02 (2 at 6.28 Å), +0.05 (4 at 6.48 Å), +0.02 (4 at 6.55 Å), −0.06 (2 at 6.84 Å), −0.12 (2 at 9.29 Å).", "All of one atom's couplings add up to: Pu −0.07 meV.", "Cooled in UppASD, the model ends in a spiral with a period of about 15 Å, 0.25 meV per spin below this order. In that state the Pu–Pu pairs at 6.84 Å that are parallel in this order have a mean cosine of −0.94, and the Pu–Pu pairs at 9.29 Å that are parallel in this order have a mean cosine of −0.94.", "In a classical Monte Carlo (UppASD) the cooled state orders at 0.89 K, against 1.6 K in mean field. That state isn't the collinear order that was calculated. The order's stiffness depends on distant couplings, which stand in for all longer ones, so the Monte Carlo's figure is rough. The Curie–Weiss temperature is −0.27 K for these classical spins.", "The remaining notes are on the crystal's structure and ground state.", "The ground state's moments on plutonium are the spins alone, without the orbital moments that spin–orbit coupling brings. The real moments on plutonium, and their order, may be quite different, or they may vanish.", "The magnetic order is undecided, since the lowest states are too close to rank with confidence.", "The gap depends on the order: in r²SCAN+U and on the same k-points, another state, with opposed spins and no net moment, has a gap that is 0.08 eV wider."]}, "run_times": {"this_property": ["r²SCAN+U single point, 16 runs (spin-polarised): from 25 s to 1.8 min (both of those: 40 atoms, 12 k-points) on 16 vCPUs, summing to 13 min.", "r²SCAN+U single point (20 atoms, 24 k-points, spin-polarised): 59 s on 4 vCPUs (Intel Xeon).", "UppASD, classical Heisenberg Monte Carlo temperature scan with the model's ground state (2 spins and 14 couplings per cell, supercells of some thousands of spins): 32 s on 16 vCPUs (AMD EPYC).", "Together these used 3.7 vCPU-hours."]}}